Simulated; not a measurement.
{"formula": "ScZr2Ru", "space_group": "Immm", "property": "optical response and colour of a metal", "method": {"name": "r²SCAN", "program": "dft", "known_error": "In our tests on 21 metals, its reflectance near 633 nm missed the measured one by 4 percentage points in the median, but by 19 to 28 in copper, TiN and AuAl₂, and in an earlier test by 38 in VN."}, "notes": ["The spectrum is that of independent particles, without local fields or spin–orbit coupling. The free electrons' damping isn't calculated, but taken as 0.1 eV. The transitions between bands are smeared by 0.1 eV, and their lifetimes, which would smooth peaks and dips, are left out.", "A reflectance is a flat surface's at normal incidence, and the colour is that of its mirror reflection in daylight. They and ε are means over polarisations. The film is free-standing and has that mean ε, and the sunlight is AM1.5G. The sphere is far smaller than the wavelength, and a value for a range is a mean over photon energy.", "The lowest plasmon is taken as the first energy at which ε₁ rises through zero with an ε₂ under 2, or under 5 if that zero is sharp. The strongest peak of energy loss can lie far higher. Over 8 eV ε₁ often grazes zero, so the plasmon can be many eV wide, and another zero could have counted. Its energy hasn't been tested against measurement."], "values": {"unscreened_plasma_energy_of_free_electrons_eV": 4.1, "least_unscreened_plasma_energy_over_polarisations_eV": 3.88, "polarisation_of_plasmon_and_onset": "along a", "lowest_plasmon_eV": 9.7, "interband_onset_eV": null, "reflectance_percent": {"450 nm": 52, "550 nm": 56, "633 nm": 55, "650 nm": 55}, "permittivity_at_633_nm": {"ε1": 3.9, "ε2": 25}, "interband_ε2": {"0.5 eV": 42, "0.75 eV": 36, "1 eV": 35, "1.25 eV": 28, "1.5 eV": 25, "2 eV": 24, "3 eV": 17, "5 eV": 11}, "colour_CIELAB": {"L*": 79, "a*": -2, "b*": 2, "C*": 3}, "sunlight_absorbed_by_an_opaque_piece_percent": 43, "daylight_through_a_10_nm_film_percent": 19, "width_of_hyperbolic_range_eV": 0.0, "absorption_of_a_small_sphere_in_water_um2_per_um3": {"400 to 700 nm": 13, "700 to 1350 nm": 4.8}, "mean_interband_ε2_from_800_to_2500_nm": 33}, "structure": {"cell": {"a": 3.352, "b": 4.926, "c": 9.866}, "sites": [["Sc", "2a", 0, 0, 0], ["Zr", "4j", 0.5, 0, 0.289], ["Ru", "2c", 0.5, 0.5, 0]], "relaxed_in": "r²SCAN", "starting_structure": "a calculated one from the Alexandria database"}, "ground_state": {"method": "r²SCAN", "program": "dft", "energy_above_hull_meV_per_atom": 19, "magnetic_order": "none"}, "notes_on_the_results": {"notes": ["The free electrons' plasma energy is 4.10 eV (4.5 along a, 3.9 along b and 3.9 along c). The plasmon is given for light polarised along a, where the crystal conducts best. That polarisation's ε₁ first rises through zero at 0.71 eV, but with an ε₂ of 39 that is too damped to count as a plasmon. The lowest zero that is sharp, or has little loss, is the plasmon at 9.70 eV.", "For light polarised along a, the ε₂ of the transitions between bands is already over 1 at 0.3 eV, the lowest energy that is looked at, so no onset is given. A clear window, in which it stays under 1 just above the plasmon, is looked for only where the plasmon lies under 5 eV.", "At 633 nm, depending on the polarisation, it reflects 53% along a, 56% along b and 56% along c, a contrast of 2 points by the unrounded values.", "The absorption of a small sphere of it in water has no strong, clear peak between 0.5 and 5 eV, but rises to 49 μm² per μm³ by 5 eV. The sphere's plasmon needs ε₁ near −3.5 and a small ε₂.", "From 0.69 eV to 1.62 eV, ε₁ is negative for one polarisation and positive for another, and that is the widest of several such stretches. But to count as hyperbolic it has to be larger in size than ε₂ in both, and no such range is 0.05 eV wide. Within that stretch it comes nearest at 0.92 eV, where ε is 2.7 + 45i along a, −9.7 + 41i along b and 8.6 + 32i along c."]}, "run_times": {"this_property": ["r²SCAN single point with independent-particle optics (4 atoms, 960 k-points, 480-point k-mesh for the optics, 71 bands, k·p interpolation between the k-points): 33 s on 4 vCPUs (Intel Xeon)."]}}